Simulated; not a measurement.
{"formula": "LaPSe", "space_group": "Pnma", "property": "effective masses", "method": {"name": "r²SCAN+rVV10 without spin–orbit coupling or phonons, as the bare bands' conductivity masses, averaged over each edge's carriers at 300 K", "program": "The DFT code and BoltzTraP2 26.3.1", "known_error": "In our tests against HSE06 with spin–orbit coupling, r²SCAN's mean masses were 8% off for the electrons of 12 semiconductors and 13% off for the holes of nine, which were mostly too light."}, "notes": ["A carrier's mass is the harmonic mean over directions.", "The distance to the next band is the least at one k-point, among the states within 0.1 eV of the edge.", "Coordinates of k are in the reciprocal axes of the conventional cell."], "caution": "The crystal's structure or ground state is in some doubt; see the notes after the results.", "values": {"electron_mass_mₑ": 0.42, "electron_masses_by_direction_mₑ": {"along a": 0.34, "along b": 0.38, "along c": 0.65}, "electron_density_of_states_mass_mₑ": 0.45, "effective_density_of_conduction_states_at_300_K_per_cm3": 7.6e+18, "conduction_bottom_at": "Γ", "distance_to_the_next_conduction_band_eV": 0.0, "hole_mass_mₑ": 2.9, "hole_masses_by_direction_mₑ": {"along a": 1.3, "along b": 5.3, "along c": 11}, "hole_density_of_states_mass_mₑ": 5.0, "effective_density_of_valence_states_at_300_K_per_cm3": 2.8e+20, "valence_top_at": "near k = (0.43, 0, 0)", "distance_to_the_next_valence_band_eV": 0.0}, "structure": {"cell": {"a": 5.864, "b": 5.751, "c": 17.632}, "sites": [["La", "4c", 0.0175, 0.25, 0.1306], ["La", "4c", 0.4815, 0.25, 0.8542], ["P", "8d", 0.1837, 0.0527, 0.5033], ["Se", "4c", 0.0157, 0.25, 0.3103], ["Se", "4c", 0.4857, 0.25, 0.6791]], "relaxed_in": "r²SCAN+rVV10", "starting_structure": "a calculated one from the Alexandria database"}, "ground_state": {"method": "r²SCAN+rVV10", "program": "dft", "energy_above_hull_meV_per_atom": 0, "magnetic_order": "none"}, "notes_on_the_results": {"notes": ["The remaining notes are on the crystal's structure and ground state.", "At its size, the gap in r²SCAN+rVV10 is typically 20 to 40% too narrow, by our tests, and can be under half the real one."]}, "run_times": {"this_property": ["r²SCAN+rVV10 single point with band energies, 7 runs (24 atoms, 36 k-points): from 14 s (bands at 1 k-point) to 1.9 min (bands at 320 k-points) on 16 vCPUs (AMD EPYC), summing to 7.7 min.", "BoltzTraP2, band interpolation and Boltzmann transport (24 atoms, 6 bands, 603 irreducible k-points): 11 s on 4 vCPUs (AMD EPYC).", "Together these used 2.1 vCPU-hours."]}}